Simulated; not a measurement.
{"formula": "Ba3(SeO3)2Br2", "space_group": "C2/c", "property": "relaxed structure and formation energy", "method": {"name": "r²SCAN", "program": "dft", "known_error": "On oxides and halides in our tests, it missed measured formation enthalpies by 0.07 eV per atom and volumes by 1% on average. Its competing phases and elements may have used any of our builds. Put on one zero, their energies agreed within 0.13 meV per atom in nine of ten, but about one magnetic run in fifty ended in another state."}, "notes": ["A learned potential took the relaxation's first steps, and DFT finished it. No distortion of lower symmetry was looked for, except any that an order of spins or orbitals brings, so the crystal may be unstable against one.", "The hull is built from a list of measured and predicted phases of these elements, in the same method. Most of those were relaxed by a learned potential and then loosely by DFT, which in a few left the potential's cell as it was.", "A label such as Ba1 counts that element's sites, in the structure's order.", "The formation energy is relative to bcc Ba, trigonal Se, solid Br₂ and O₂ molecules.", "Our list of phases has no other structure of this formula, so none was compared.", "The gap in r²SCAN is typically 20 to 30% too narrow, by our tests."], "structure": {"cell": {"a": 13.892, "b": 5.88, "c": 14.194, "beta": 92.6}, "sites": [["Ba", "4e", 0, 0.0296, 0.25], ["Ba", "8f", 0.2062, 0.4994, 0.8576], ["Se", "8f", 0.1026, 0.5003, 0.1233], ["Br", "8f", 0.1463, 0.0039, 0.9469], ["O", "8f", 0.0149, 0.4702, 0.3571], ["O", "8f", 0.1382, 0.2707, 0.6917], ["O", "8f", 0.1517, 0.2826, 0.1917]], "relaxed_in": "r²SCAN", "before_relaxation": {"source": "a guess, made by putting other elements into another crystal's structure, and relaxing or resizing it with learned potentials", "space_group": "C2/c", "cell": {"a": 13.875, "b": 5.875, "c": 14.3, "beta": 93.36}, "sites": [["Ba", "4e", 0, 0.0263, 0.25], ["Ba", "8f", 0.2078, 0.4993, 0.8569], ["Se", "8f", 0.1, 0.4998, 0.1231], ["Br", "8f", 0.1499, 0.0033, 0.9429], ["O", "8f", 0.0173, 0.4726, 0.3565], ["O", "8f", 0.1373, 0.2708, 0.6912], ["O", "8f", 0.15, 0.2816, 0.1914]]}}, "values": {"formation_energy_eV_per_atom": -2.178, "energy_above_hull_meV_per_atom": 0, "cohesive_energy_eV_per_atom": 4.55, "band_gap_eV": 4.65, "gap_is_direct": false, "least_direct_gap_eV": 4.66, "density_g_per_cm3": 4.74, "volume_Å3_per_atom": 22.27, "magnetic_order": "none", "dimensions_of_bonding": 3, "is_polar": false, "nearest_neighbours_Å": {"Se–O": 1.68, "Ba–O": 2.66, "Ba–Br": 3.3}, "neighbours": {"Ba1": "6 O (2 at 2.74, 2 at 2.76 and 2 at 3.01 Å) and 2 Br at 3.39 Å [2 more O at 3.63 Å]", "Ba2": "5 O at 2.66 to 2.84 Å and 3 Br (1 at 3.30, 1 at 3.35 and 1 at 3.37 Å)", "Se": "3 O (1 at 1.68, 1 at 1.72 and 1 at 1.73 Å) [SeO₃ trigonal pyramid]", "Br": "4 Ba at 3.30 to 3.39 Å", "O1": "1 Se at 1.68 Å and 2 Ba at 2.66 and 3.01 Å", "O2 and O3": "1 Se at 1.72 to 1.73 Å and 3 Ba at 2.69 to 2.84 Å"}, "shortest_distances_of_other_pairs_Å": {"Ba–Se": 3.56}, "lowest_mixture_of_other_formulas": [{"formula": "BaSeO3", "space_group": "P2_1/m", "share_of_atoms": 0.769, "formation_energy_eV_per_atom": -2.066, "structure_is_from": "the Materials Project"}, {"formula": "BaBr2", "space_group": "Pnma", "share_of_atoms": 0.231, "formation_energy_eV_per_atom": -2.547, "structure_is_from": "the Materials Project"}], "energy_above_that_mixture_meV_per_atom": -2}, "notes_on_the_results": {"notes": ["Through its 2 Br and 6 O, Ba1 shares faces with 2 Ba, edges with 4 Ba and 2 Se, and corners with 2 Ba and 2 Se. Through its 3 Br and 5 O, Ba2 shares a face with 1 Ba, edges with 6 Ba and 1 Se, and corners with 3 Ba and 3 Se. Through its 3 O, Se shares edges with 2 Ba, and corners with 4 Ba.", "The relaxed crystal is itself among the listed phases, one built by analogy with a form of Pb₃Se₂Br₂O₆.", "No moments survive from a start with parallel spins.", "The band gap is indirect, from a point near k = (0.5, 0, 0) to a point near k = (1, 0.29, 0). The least direct gap lies at a point near k = (1, 0.28, 0). Here k is in the reciprocal axes of the conventional cell."]}, "run_times": {"relaxation_and_ground_state": ["The learned potential PET-MAD, first guess at the structure, which DFT may not use (26 atoms): 11 s on 4 vCPUs (AMD EPYC).", "r²SCAN single point, 2 runs (26 atoms): 16 s (16 k-points, spin-polarised) and 20 s (80 k-points) on 16 vCPUs (Intel Xeon).", "r²SCAN relaxation (26 atoms, 16 k-points, 6 steps): 29 s on 16 vCPUs (Intel Xeon).", "r²SCAN single point with band energies, 2 runs (26 atoms, 16 k-points): 8 s (bands at 17 k-points) and 33 s (bands at 53 k-points) on 16 vCPUs.", "Together these used 29 vCPU-minutes."]}}